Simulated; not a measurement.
{"formula": "Rb2Cr2NpS6", "space_group": "C2/m", "property": "Bader charges", "method": {"name": "r²SCAN, with Bader's analysis of the density", "program": "our DFT code", "known_error": "In our tests on over 100 crystals, our DFT code's and VASP's mean charges of an element differed by 0.01 e in the median, and by about 0.3 e at most, in perchlorates, where our DFT code's match a calculation with all the electrons."}, "notes": ["A Bader charge is not an oxidation state: in a salt it's usually smaller, and in an alloy it also counts how the atoms share the space.", "Our own script averages the atoms' charges, and gives any maximum of the density on a bond between two like atoms of a non-metal or metalloid to those atoms.", "The values leave out spin–orbit coupling.", "The remaining notes are on the crystal's structure and ground state.", "A partly filled 5f shell has several states in r²SCAN, and a calculation can end in one that is up to 0.1 eV per atom above the lowest, with another gap and another ranking of the magnetic orders.", "The ground state's moments on neptunium are the spins alone, without the orbital moments that spin–orbit coupling brings. The real moments on neptunium, and their order, may be quite different, or they may vanish.", "r²SCAN puts the filled 5f levels of neptunium too high and the empty ones too low, so the real gap may be much wider than r²SCAN's.", "r²SCAN can choose the wrong magnetic order, or give one to a crystal that really has none."], "structure": {"cell": {"a": 6.343, "b": 11.131, "c": 8.068, "beta": 104.5}, "sites": [["Rb", "4g", 0, 0.1624, 0], ["Cr", "4h", 0, 0.3334, 0.5], ["Np", "2c", 0, 0, 0.5], ["S", "4i", 0.307, 0, 0.3231], ["S", "8j", 0.235, 0.1806, 0.6743]], "relaxed_in": "r²SCAN", "starting_structure": "a calculated one from the Alexandria database"}, "values": {"mean_charges_e": {"Rb": 0.82, "Cr": 1.41, "Np": 2.01, "S": -1.08}, "mean_basin_volumes_Å3": {"Rb": 27.6, "Cr": 10.1, "Np": 18.9, "S": 28.5}}, "ground_state": {"method": "r²SCAN", "program": "our DFT code", "energy_above_hull_meV_per_atom": 0, "magnetic_order": "antiferromagnetic"}, "notes_on_the_results": {"notes": ["The basins leave out 4% of the cell, where the density is under 0.001 electrons per bohr³."]}, "run_times": {"this_property": ["Our DFT code, r²SCAN single point with Bader charges (22 atoms, 80 k-points, spin-polarised): 47 s on 16 vCPUs (AMD EPYC)."]}}